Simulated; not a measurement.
{"formula": "InSbO4", "space_group": "I4_1md", "property": "Bader charges", "method": {"name": "r²SCAN, with Bader's analysis of the density", "program": "our DFT code", "known_error": "In our tests on over 100 crystals, our DFT code's and VASP's mean charges of an element differed by 0.01 e in the median, and by about 0.3 e at most, in perchlorates, where our DFT code's match a calculation with all the electrons."}, "notes": ["A Bader charge is not an oxidation state: in a salt it's usually smaller, and in an alloy it also counts how the atoms share the space.", "Our own script averages the atoms' charges, and gives any maximum of the density on a bond between two like atoms of a non-metal or metalloid to those atoms.", "The values leave out spin–orbit coupling.", "The remaining notes are on the crystal's structure and ground state.", "The gap of an oxide of Zn, Cd, In or tetravalent Sn in r²SCAN is often half the real one."], "values": {"mean_charges_e": {"In": 2.05, "Sb": 3.07, "O": -1.28}, "mean_basin_volumes_Å3": {"In": 11.4, "Sb": 9.3, "O": 13.2}}, "structure": {"cell": {"a": 6.745, "c": 6.471}, "sites": [["In", "4a", 0, 0, 0], ["Sb", "4a", 0, 0, 0.4865], ["O", "8b", 0, 0.1925, 0.2645], ["O", "8b", 0, 0.1928, 0.7264]], "relaxed_in": "r²SCAN", "starting_structure": "a calculated one from the Open Quantum Materials Database"}, "ground_state": {"method": "r²SCAN", "program": "our DFT code", "energy_above_hull_meV_per_atom": 39, "magnetic_order": "none"}, "notes_on_the_results": {"notes": ["The remaining notes are on the crystal's structure and ground state.", "The crystal lies 39 meV per atom above another structure of this formula, one from Alexandria in space group P2_1/c."]}, "run_times": {"this_property": ["Our DFT code, r²SCAN single point with Bader charges (12 atoms, 256 k-points): 12 s on 4 vCPUs (AMD EPYC)."]}}